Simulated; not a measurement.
{"formula": "BaRu2As2", "space_group": "I4/mmm", "property": "dilute substitutional solute", "of": {"solute": "Y"}, "method": {"name": "r²SCAN supercell, relaxed in a fixed cell and corrected for its strain", "program": "dft", "known_error": "In pure non-magnetic metals, plain r²SCAN missed 22 measured heats of solution by 0.13 eV on average and up to 0.5, 32 changes of volume by 0.6 Å³ and up to 3.8, with transition metals' the worst, and 18 bindings with a vacancy by 0.07 eV and up to 0.2, and all three heats at saturation were 0.3 to 0.7 eV too high; no compound was checked."}, "notes": ["One atom of Y took the place of one of Ba or Ru or As in a supercell of 50 atoms that repeats every 9.3 Å, and the atoms were relaxed in the fixed cell. Each of three unlike sites was calculated."], "caution": "Some of these results are doubtful; see the notes after them.", "structure": {"cell": {"a": 4.163, "c": 12.396}, "sites": [["Ba", "2a", 0, 0, 0], ["Ru", "4d", 0, 0.5, 0.25], ["As", "4e", 0, 0, 0.349]], "relaxed_in": "r²SCAN", "starting_structure": "a calculated one from the Materials Project"}, "values": {"replaces": "Ba", "heat_of_solution_from_its_element_eV": -1.52, "chemical_potential_of_the_replaced_atom_for_that_heat_from_its_element_eV": -2.71, "heat_of_solution_at_saturation_eV": 1.43, "change_of_volume_Å3_per_solute_atom": -3.5}, "ground_state": {"method": "r²SCAN", "program": "dft", "energy_above_hull_meV_per_atom": 0, "magnetic_order": "none"}, "notes_on_the_results": {"notes": ["Its heat of solution on Ba is −1.52 eV, counted from hcp Y (space group P6_3/mmc, ferromagnetic in r²SCAN, unlike the real metal; the moments lower that metal by about 40 meV per Y atom), so dissolving it gives off heat. That is for the growth of the host that favours the solute most, with a chemical potential, counted from the element at 0 K, of −2.71 eV for Ba, in equilibrium with elemental Ru and solid RuAs₂ from the Materials Project. The heat would be 0.37 eV on Ru and 1.38 eV on As, in the growth that favours each. So those differences needn't be site preferences. The Y prefers the site of Ba to that of Ru by 2.38 eV where the host is grown poorest in Ba, the site of Ba to that of Ru by 1.42 eV where it is poorest in Ru, and the site of Ba to that of Ru by 1.03 eV where it is poorest in As. At saturation the heat on Ba is 1.43 eV, with chemical potentials, counted from the elements at 0 K, of −2.95 eV for Y and −2.71 eV for Ba, in equilibrium with elemental Ru, solid RuAs₂ from the Materials Project and solid YAs from the Materials Project. The higher the heat at saturation, the less dissolves.", "With the Y on Ba, relaxing moves the nearest atoms: 8 As by 0.01 Å inwards on average; 8 Ru by 0.04 Å inwards on average; 4 Ba by 0.03 Å inwards. The Y ends 0.90 Å off the site, and as nearest neighbours has 4 Ru at 2.97 Å and 5 As at 3.11 to 3.38 Å. By the cell's stress and the host's bulk modulus, each atom of Y would shrink the crystal by 3.5 Å³, or 16% of a mean atom's volume. This state has no moments, and no run started with one on the solute.", "On Ru the Y would change the volume by +12.5 Å³, and has 4 As at 2.68 Å and 4 Ru at 2.94 to 2.98 Å. On As it would change the volume by +7.3 Å³, and has 4 Ru at 2.67 Å.", "No site between the atoms was calculated. Each cell was relaxed again after the Y had been pushed 0.3 Å off its place, so that no symmetry could hold it. That lowered the cell's energy by 0.28 eV for the lone Y on Ba, and the results above are for that form. A lower form may still have been missed. Zero-point motion and the entropy of vibrations are left out."]}, "run_times": {"this_property": ["Choice of a supercell: 4 s on 16 vCPUs (AMD EPYC).", "r²SCAN single point, 11 runs: from 41 s (5 atoms, 1,750 k-points) to 6.9 min (50 atoms, 175 k-points) on 16 vCPUs (AMD EPYC), summing to 30 min.", "r²SCAN relaxation in a fixed cell, 10 runs (50 atoms, 18 k-points): from 37 s (4 steps) to 83 s (7 steps) on 16 vCPUs (AMD EPYC), summing to 11 min.", "Together these used 11 vCPU-hours.", "Its runs, timed or not, include those on the perfect crystal, but not any shared ones behind its elements' energies and its competing phases."]}}